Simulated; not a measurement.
{"formula": "Cr4ZnGeC2", "space_group": "P-6m2", "property": "electric field gradients and quadrupole couplings", "method": {"name": "r²SCAN", "program": "dft", "known_error": "In our tests on 74 crystals, none a known magnet or with a U, 83 quadrupole couplings lay typically 10% from the measured ones, but small ones can be far off, and in four salts with nearly degenerate d orbitals Fe's Mössbauer splittings were mostly 1.6 to 3 times too large."}, "notes": ["The gradients are for atoms at rest. Vzz is the tensor's principal value of largest size. A coupling is the size of eQVzz/h, for the isotope's tabulated quadrupole moment Q (Stone, IAEA, INDC(NDS)-0833, 2021). A site's number counts its element's sites in the structure's order.", "The gradients are those of the magnetic state, whose order, uneven filling of the orbitals or slight distortion can give a site a gradient or an asymmetry that the structure's symmetry forbids. Where it makes a site's atoms differ, the largest is given. An NQR line leaves out the hyperfine field of that order, which would split it.", "The remaining notes are on the crystal's structure and ground state.", "r²SCAN puts the magnetic metals Cr, Fe and Co too low in energy beside many of their compounds, so one that has been made can seem unstable, most of all where that element is among its competing phases.", "r²SCAN can give a metal moments that are too large, or that the real one lacks, and can choose the wrong order."], "caution": "Some of these results are doubtful; see the notes after them.", "structure": {"cell": {"a": 2.988, "c": 12.426}, "sites": [["Cr", "2g", 0, 0, 0.3383], ["Cr", "2h", "1/3", "2/3", 0.1721], ["Zn", "1a", 0, 0, 0], ["Ge", "1d", "1/3", "2/3", 0.5], ["C", "2i", "2/3", "1/3", 0.2554]], "relaxed_in": "r²SCAN", "starting_structure": "a calculated one from the Open Quantum Materials Database"}, "values": {"sites": {"Cr1": {"Vzz_1e21_V_per_m2": 0.76, "asymmetry": 0.0, "isotope": "53Cr", "quadrupole_coupling_size_MHz": 2.76, "highest_NQR_line_MHz": 1.38}, "Cr2": {"Vzz_1e21_V_per_m2": 1.34, "asymmetry": 0.0, "isotope": "53Cr", "quadrupole_coupling_size_MHz": 4.87, "highest_NQR_line_MHz": 2.43}, "Zn": {"Vzz_1e21_V_per_m2": -10.2, "asymmetry": 0.0, "Vzz_axis": "along c", "isotope": "67Zn", "quadrupole_coupling_size_MHz": 30.2, "highest_NQR_line_MHz": 9.07}, "Ge": {"Vzz_1e21_V_per_m2": -19.9, "asymmetry": 0.0, "isotope": "73Ge", "quadrupole_coupling_size_MHz": 94.4, "highest_NQR_line_MHz": 15.7}, "C": {"Vzz_1e21_V_per_m2": 0.1, "asymmetry": 0.0}}}, "ground_state": {"method": "r²SCAN", "program": "dft", "energy_above_hull_meV_per_atom": 47, "magnetic_order": "ferrimagnetic"}, "notes_on_the_results": {"notes": ["At Cr1, Cr2, Ge and C, a coarser mesh of k-points may change the gradient by up to a quarter, or by 0.04 × 10²¹ V/m² where it is small."]}, "run_times": {"this_property": ["r²SCAN single point with electric field gradients, 2 runs (8 atoms, spin-polarised): 38 s (2,205 k-points) and 67 s (5,103 k-points) on 16 vCPUs (AMD EPYC)."]}}